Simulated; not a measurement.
{"material": "amorphous Al₆₃Hf₂₂Ti₁₀La₅ oxide", "family": "amorphous high-κ oxides", "design": {"base": "Al", "second": "La", "second_percent": 5, "third": "Ti", "third_percent": 10, "fourth": "Hf", "fourth_percent": 22, "nitrogen": 0}, "nominal_atomic_percent": {"Al": 23.68, "Hf": 8.27, "La": 1.88, "O": 62.41, "Ti": 3.76}, "method": "One cell of this glass, which learned potentials quenched from the melt and DFT then relaxed. One cell's values scatter about the glass's. Springs kept the hot anions from pairing. So fast a quench leaves more disorder than a real glass has, and the composition may really crystallise or unmix. VASP then calculated the cells in r²SCAN+rVV10 at one k-point, without spin. A cell counts as relaxed if no force is over 0.15 eV/Å. A learned potential proposes how the ions follow a strain or a field, and directions in which it slides are pinned. That can leave one cell's modulus a fifth too high. The moduli are Voigt's averages, an upper bound. Neighbours are counted within 1.32 times the cation's usual distance to its three nearest anions, and their means are over the cations. The mean bond length averages each kind of bond's median. The formation energy is from the elements' crystals and molecules, whose runs had their own cutoff and k-meshes, with no correction. The electrons' responses are plain r²SCAN's. The spectrum is of independent electrons on a finer mesh, with the empty bands raised by HSE06's shift. Tauc's line is fitted where α is 30,000 to 200,000 per cm, and no gap is given where it ends well below the cells' lowest transitions. The index is at 633 nm, from ε∞ in a finite field, with that spectrum's dispersion.", "check_against_measurements": {"summary": "Against measurements on dense films and bulk glasses of oxides and oxynitrides, this method's mean error, and its root-mean-square error in a change, were: density 1% low and 5% (45 cases); Young's modulus 18% low and 21% (29 cases); index 1% high and 3% (34 cases); dielectric constant κ 3% low and 37% (76 cases); Tauc gap 13% low and 23% (31 cases, and 1 with no value). Over amorphous materials of all sorts, they were 1% high and 2% for 50 bond lengths, and 1% high and 13% for 53 coordination numbers. No formation energy or thermal conductivity was compared.", "properties": {"density": {"bar": "met", "least_change_taken_as_resolved": "12%"}, "Young's modulus": {"bar": "missed, with an error in a change of 21% (23% among films), against a bar of 11% and 64% for predicting no change", "least_change_taken_as_resolved": "26%"}, "refractive index": {"bar": "missed, with an error in a change of 4.1% among films, against a bar of 3.5% and 19% for predicting no change", "least_change_taken_as_resolved": "7%"}, "dielectric constant κ": {"bar": "missed, with an error in a change of 37% (45% among films), against a bar of 15% and 90% for predicting no change", "least_change_taken_as_resolved": "57%"}, "Tauc gap": {"bar": "missed, with an error in a change of 23%, against a bar of 9% and 39% for predicting no change", "least_change_taken_as_resolved": "26%"}, "mean bond length": {"bar": "missed, with an error in a change of 2.7% among films, against a bar of 2% and 22% for predicting no change", "least_change_taken_as_resolved": "4%"}, "mean coordination number": {"bar": "missed, with an error in a change of 13% (15% among films), against a bar of 10% and 69% for predicting no change", "least_change_taken_as_resolved": "17%"}}}, "atoms_in_the_cell": {"Al": 23, "Hf": 9, "La": 1, "O": 62, "Ti": 4}, "density_g_per_cm3": 5.191, "youngs_modulus_gpa": 152.459, "mean_coordination": 5.27, "mean_bond_length_angstrom": 1.944, "formation_energy_ev_per_atom": -3.385, "bulk_modulus_gpa": 129.509, "shear_modulus_gpa": 58.467, "failures": [], "structure_from_the_learned_potential": {"cubic_cell_side_angstrom": 10.451, "positions_angstrom": {"Al": [[7.381, 4.703, 2.509], [9.475, 5.863, 6.972], [1.903, 2.61, 4.16], [3.314, 3.526, 9.043], [6.817, 3.257, 4.747], [0.928, 0.062, 5.844], [2.477, 4.061, 2.113], [7.042, 7.833, 6.217], [5.773, 2.35, 7.639], [1.453, 8.227, 4.175], [0.91, 5.163, 4.98], [5.943, 2.455, 0.232], [1.135, 8.057, 8.19], [8.746, 0.598, 0.308], [4.269, 1.711, 3.358], [7.116, 1.409, 2.67], [2.171, 5.621, 7.628], [5.491, 6.172, 4.65], [9.044, 6.791, 4.172], [4.635, 8.971, 3.774], [9.378, 9.853, 3.235], [6.139, 9.974, 8.851], [10.111, 10.352, 8.639]], "Hf": [[9.693, 2.599, 6.441], [2.838, 8.013, 0.813], [3.121, 0.504, 8.872], [8.165, 7.999, 9.315], [6.899, 8.075, 1.943], [7.789, 4.515, 9.474], [0.417, 3.221, 9.85], [4.893, 6.957, 8.311], [6.87, 0.326, 5.492]], "La": [[10.449, 6.251, 1.281]], "O": [[6.321, 0.694, 7.432], [5.748, 3.484, 6.262], [9.432, 10.077, 1.525], [6.717, 4.087, 0.852], [6.225, 5.866, 9.428], [0.604, 6.44, 7.401], [1.749, 4.406, 8.841], [8.628, 8.218, 3.252], [3.922, 0.018, 3.041], [2.7, 0.305, 6.626], [7.491, 1.595, 0.886], [6.655, 8.281, 7.976], [6.305, 8.907, 0.012], [1.384, 7.441, 9.992], [4.022, 2.343, 7.889], [4.627, 8.391, 1.968], [4.477, 3.664, 10.357], [8.254, 0.587, 3.868], [1.649, 7.806, 2.39], [6.018, 7.721, 3.991], [9.341, 4.376, 0.206], [10.152, 0.677, 7.051], [5.888, 1.739, 4.199], [5.212, 0.8, 9.891], [4.398, 9.281, 8.168], [7.93, 9.247, 5.838], [8.19, 10.155, 9.286], [1.366, 8.779, 6.274], [4.056, 5.204, 4.771], [8.539, 6.126, 8.419], [5.616, 6.758, 6.344], [3.946, 5.007, 7.84], [3.254, 9.894, 0.29], [4.063, 6.748, 10.206], [9.875, 4.553, 5.755], [1.245, 4.206, 0.948], [5.231, 1.78, 1.797], [1.438, 9.864, 8.749], [0.459, 9.751, 4.187], [7.884, 2.292, 5.873], [8.389, 6.696, 5.81], [0.726, 1.832, 5.142], [7.68, 3.063, 3.142], [2.231, 2.11, 9.657], [3.192, 8.264, 4.631], [9.854, 8.565, 8.432], [8.417, 7.328, 0.671], [6.701, 2.908, 8.997], [1.419, 4.236, 3.613], [3.49, 2.49, 4.928], [8.875, 5.586, 2.918], [9.483, 3.53, 8.204], [6.63, 4.939, 4.205], [6.286, 6.15, 1.898], [6.436, 10.047, 2.45], [0.397, 6.765, 4.453], [3.719, 5.243, 1.924], [2.919, 7.343, 7.63], [5.083, 9.69, 5.428], [10.08, 1.306, 9.827], [2.033, 4.564, 6.183], [2.739, 2.384, 2.602]], "Ti": [[4.915, 10.302, 1.262], [3.923, 3.982, 6.008], [5.055, 5.359, 0.681], [3.392, 9.092, 6.42]]}}, "structure_relaxed_by_dft": {"cubic_cell_side_angstrom": 10.432, "positions_angstrom": {"Al": [[7.375, 4.692, 2.503], [9.451, 5.948, 6.947], [1.902, 2.675, 4.108], [3.286, 3.489, 9.045], [6.816, 3.255, 4.732], [0.951, 0.11, 5.785], [2.515, 4.198, 2.076], [6.928, 7.858, 6.073], [5.744, 2.353, 7.618], [1.443, 8.244, 4.236], [0.877, 5.181, 4.951], [5.917, 2.465, 0.242], [1.16, 7.978, 8.379], [8.675, 0.552, 0.254], [4.27, 1.722, 3.357], [7.101, 1.398, 2.64], [2.16, 5.603, 7.623], [5.473, 6.137, 4.585], [9.004, 6.779, 4.181], [4.668, 8.974, 3.787], [9.362, 9.833, 3.195], [6.154, 9.962, 8.806], [10.12, 10.3, 8.607]], "Hf": [[9.687, 2.606, 6.454], [2.91, 7.835, 0.973], [3.143, 0.456, 8.908], [8.094, 7.955, 9.296], [6.932, 8.072, 1.941], [7.807, 4.48, 9.463], [0.415, 3.157, 9.86], [4.891, 6.955, 8.249], [6.9, 0.348, 5.475]], "La": [[10.422, 6.224, 1.301]], "O": [[6.315, 0.714, 7.405], [5.723, 3.485, 6.244], [9.266, 9.945, 1.467], [6.687, 4.097, 0.854], [6.225, 5.852, 9.418], [0.599, 6.455, 7.471], [1.698, 4.299, 8.745], [8.621, 8.198, 3.25], [3.908, 0.028, 3.049], [2.699, 0.315, 6.618], [7.468, 1.592, 0.855], [6.623, 8.238, 7.907], [6.325, 8.888, 0.014], [1.447, 7.346, 10.081], [4.011, 2.3, 7.925], [4.68, 8.357, 2.021], [4.411, 3.7, 10.413], [8.257, 0.602, 3.832], [1.598, 7.787, 2.463], [6.088, 7.718, 4.054], [9.319, 4.308, 0.257], [10.172, 0.674, 7.029], [5.87, 1.745, 4.202], [5.201, 0.784, 9.889], [4.404, 9.269, 8.147], [7.938, 9.243, 5.84], [8.121, 10.132, 9.193], [1.404, 8.789, 6.117], [4.088, 5.087, 4.589], [8.525, 6.088, 8.41], [5.533, 6.71, 6.283], [3.921, 4.973, 7.84], [3.292, 9.75, 0.322], [4.143, 6.817, 10.127], [9.873, 4.571, 5.812], [1.264, 4.182, 0.918], [5.234, 1.763, 1.794], [1.467, 9.783, 8.729], [0.464, 9.804, 4.118], [7.888, 2.306, 5.856], [8.315, 6.7, 5.799], [0.74, 1.893, 5.118], [7.648, 3.047, 3.113], [2.236, 2.058, 9.697], [3.236, 8.226, 4.61], [9.852, 8.513, 8.535], [8.355, 7.21, 0.652], [6.623, 2.931, 8.995], [1.402, 4.3, 3.563], [3.454, 2.474, 4.944], [8.866, 5.564, 2.936], [9.415, 3.428, 8.25], [6.661, 4.936, 4.21], [6.23, 6.14, 1.94], [6.413, 10.022, 2.478], [0.351, 6.788, 4.515], [3.516, 5.594, 1.754], [2.89, 7.338, 7.643], [5.126, 9.651, 5.438], [10.074, 1.223, 9.832], [2.072, 4.668, 6.108], [2.838, 2.533, 2.587]], "Ti": [[4.892, 10.264, 1.251], [3.911, 3.989, 5.95], [5.074, 5.41, 0.617], [3.367, 9.076, 6.395]]}}, "run_times": ["melt and quench on the learned potential PET-MAD-S 1.6 (with VASP's single points, to correct its pressure), 6 runs (99 to 101 atoms): 6,886 to 7,109 s each on 4 vCPUs (AMD EPYC).", "r²SCAN+rVV10 relaxation in VASP, 6 runs (99 to 101 atoms): 360 to 901 s each on 16 vCPUs (AMD EPYC, Intel Xeon).", "r²SCAN response to a field in VASP, 4 runs (101 atoms): 1,446 to 1,867 s each on 16 vCPUs (AMD EPYC).", "r²SCAN+rVV10 force constants in VASP, 4 runs (101 atoms): 519 to 1,126 s each on 16 vCPUs (AMD EPYC, Intel Xeon).", "r²SCAN+rVV10 elastic constants in VASP, 6 runs (99 to 101 atoms): 1,032 to 1,723 s each on 16 vCPUs (AMD EPYC, Intel Xeon).", "HSE06 levels in VASP, 4 runs (101 atoms): 172 to 239 s each on 16 vCPUs (AMD EPYC, Intel Xeon).", "r²SCAN optical spectrum in VASP, 4 runs (101 atoms): 539 to 1,258 s each on 16 vCPUs (AMD EPYC, Intel Xeon)."]}